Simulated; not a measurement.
{"formula": "Cd3ZnTe4", "space_group": "P-43m", "property": "barrier to an ion's migration", "of": {"ion": "Zn", "charge": 2, "mechanism": "vacancy", "path": "the easiest"}, "method": {"name": "HSE06 in a supercell, on paths from nudged elastic bands in the learned potential PET-MAD", "program": "The DFT code, with UPET 0.3.1 and ASE 3.30 for the paths", "known_error": "In our tests on 21 barriers of charged defects in insulators, nearly all of them vacancies, HSE06 missed the measured one by 0.16 eV on average and was too low in 17, where r²SCAN missed by 0.13 eV."}, "notes": ["The barrier is the least energy, above the lowest form of one isolated vacancy, at which the hops that were found join into an endless path. The energy to make the vacancy, its binding to other defects, and zero-point motion are left out.", "The potential's own values and the size corrections come from structures that the learned potential PET-MAD relaxed and DFT didn't. The potential was trained on r²SCAN, and has no notion of charge.", "Each energy has its own size correction, for the strain between the defect and its periodic copies, which the potential finds in a cell of 256 atoms. By a sum over point charges, the charge's interaction with its copies makes the barrier too high by about 2.0 eV divided by the static permittivity, which wasn't calculated.", "HSE06 samples the supercell's whole zone with one special k-point.", "The search follows a limited number of forms and hops, and can miss a lower path.", "Fixed settings of the search for hops, unless a run says otherwise: BFGS relaxes the defect's forms to 0.015 eV/Å or for 150 steps, whichever comes first. A band starts with 5 to 9 images between its ends, and has springs of 1 eV/Å² and the improved tangent. FIRE moves it to 0.3 eV/Å or for 25 steps, and then, with its top image climbing and looser limits for the others, to 0.04 eV/Å or for 80 steps. A band that passes a resting place is split there. A top image that hasn't settled is then moved on its own, by BFGS. A hop is given up if its ends relax to other places, if over 0.12 eV/Å is left on its top image, or if an atom jumps over 2.2 Å between images. In a larger cell BFGS relaxes each form and saddle to 0.01 eV/Å or for 110 steps, with a saddle kept from moving along its band. Any band still running 120 minutes into the search is stopped, and so is any relaxation at 180 minutes.", "Fixed settings of DFT's correction of a hop: it takes up to 10 quasi-Newton steps, which start from the potential's force constants and move no atom over 0.2 Å. They end once the next is predicted to change the energy by under 0.02 eV, or 0.06 after the last that is allowed, and that change is added. A saddle whose first forces reach 0.15 eV/Å (rms) is also tested by a step off it, if any step is left. HSE06 takes its own such steps after the semilocal functional's, from that one's geometry and force constants wherever it has settled the cell.", "The values leave out spin–orbit coupling.", "The remaining notes are on the crystal's structure and ground state.", "The gap in r²SCAN+rVV10 is typically 20 to 30% too narrow, by our tests.", "With spin–orbit coupling a gap in r²SCAN+rVV10 is usually too narrow, so it needn't be nearer the real one than the gap without."], "caution": "Some of these results are doubtful; see the notes after them.", "values": {"barrier_by_its_own_sites_alone_eV": 1.42, "path_crosses_the_crystal": "in all three directions", "hops_calculated_in_DFT": [{"between": "two Zn sites", "length_Å": 6.41, "direction": "along ⟨100⟩", "saddle_above_the_lowest_form_eV": 1.42}], "neighbours_of_the_moving_ion": {"at_the_limiting_saddle": "4 Te at 2.62 to 2.81 Å and 4 Cd at 3.39 Å", "nearest_other_atom_there": "Te at 4.62 Å", "nearest_Te_there_had_they_not_moved": "2.55 to 2.95 Å", "nearest_Te_when_it_is_on_its_lattice_site": "4 at 2.66 Å"}, "size_correction_in_the_barrier_eV": -0.23, "by_the_learned_potential_alone": {"barrier_by_its_own_sites_alone_eV": 1.5, "energies_along_the_limiting_hop_without_size_correction_eV": [0.0, 0.16, 0.7, 1.5, 1.72, 1.72, 1.72, 1.59, 0.82, 0.2, 0.0], "limiting_hop_bows_by_Å": 0.2}}, "structure": {"cell": {"a": 6.406}, "sites": [["Cd", "3c", 0, 0.5, 0.5], ["Zn", "1a", 0, 0, 0], ["Te", "4e", 0.2393, 0.2393, 0.2393]], "relaxed_in": "r²SCAN+rVV10", "starting_structure": "an ordered model of a disordered alloy, made by putting other elements into a structure from the Materials Project or the Crystallography Open Database and relaxing it with the learned potential PET-OMat"}, "ground_state": {"method": "r²SCAN+rVV10", "program": "dft", "energy_above_hull_meV_per_atom": 8, "magnetic_order": "none"}, "notes_on_the_results": {"notes": ["Only hops between Zn's own sites were tried, and the limiting one is 6.41 Å long, while Cd has like sites 4.53 Å from them. A path by way of those is probably lower, so this needn't be Zn's real barrier. In three zinc-blende alloys, an ion's barrier by such long hops was 1.7 to 2.3 times that by short ones, at a composition where it had most of the sites.", "The supercell has 64 atoms and repeats every 12.8 Å, with the crystal's lattice held. The vacancy is made by removing Zn²⁺, against a uniform background charge, so no polaron goes with it. The lattice is r²SCAN+rVV10's, and HSE06's own could give another barrier. Nothing is added to HSE06 for the dispersion forces that the ground state's method has. The potential has no notion of charge, so its own energies may be those of another charge.", "For comparison, r²SCAN+rVV10 by the DFT code puts the limiting saddle 1.32 eV above the same form of the vacancy, with the same correction for the cell's size, where HSE06 has 1.42. The semilocal functional's forces were already small for the vacancy, which it left as the potential had relaxed it.", "On the vacancy as the potential had relaxed it, HSE06 found forces of 0.07 eV/Å (rms), and took 1 step, which moved atoms by up to 0.06 Å. On the saddle as r²SCAN+rVV10 had relaxed it, HSE06 found forces of 0.05 eV/Å (rms), so small that the gain from relaxing was only estimated.", "In the supercell the potential has 1.72 eV for the saddle that limits its own easiest path, and on the same structures, with no atom moved, a second potential, PET-OMat, has 1.54 eV."]}, "run_times": {"this_property": ["HSE06 single point (8 atoms, 3×3×3 k-mesh): 12 s on 16 vCPUs (AMD EPYC).", "HSE06 single point, 3 runs (63 atoms, 1 k-point, charged cell): 90 to 94 s each on 32 vCPUs (AMD EPYC), summing to 4.6 min.", "The learned potential PET-MAD, relaxations and nudged elastic bands for a vacancy's hops (63 atoms, at least 2 paths, minima and saddles relaxed again with 255 atoms): 6.8 min on 16 vCPUs (AMD EPYC).", "The learned potential PET-MAD, finite-difference Hessian to precondition DFT's steps, 2 runs (63 atoms): 60 to 65 s each on 4 vCPUs (AMD EPYC).", "r²SCAN+rVV10 single point, 3 runs (63 atoms, 1 k-point, charged cell): 18 to 23 s each on 16 vCPUs (AMD EPYC), summing to 61 s.", "Together these used 4.7 vCPU-hours."]}}